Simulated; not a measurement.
{"formula": "Sr19In8N7", "space_group": "Fm-3m", "property": "orbital make-up of the electronic states", "method": {"name": "r²SCAN+rVV10, with Löwdin's projections of the states", "program": "our DFT code", "known_error": "In our tests on 61 crystals, our DFT code and VASP agreed within 0.05 eV on a centre and 1 point on a share nine times in ten, but another choice of orbitals often changes a share by 10 to 60% of itself, and typically moves a centre by 0.1 eV, or by 0.3 for an early metal's d and 0.7 for a metal's p."}, "notes": ["Our DFT code projects the states on free atoms' orbitals, made orthogonal by Löwdin's method, and our own script averages over energy, so counts and shares are approximate.", "A shell's centre is the mean energy of the middle 80% of its filled states, over all its element's atoms, and its marks are the means around their 10% and 90% points. Its count includes its share of the bonds, so a formally empty shell has one too.", "What a shell has below the lowest energy that is counted, as in the 2s bands of N, O and F, is left out, so its count can be short.", "Energies are from the Fermi level, and states are counted down to −12 eV, or −17 for In 5s. A shell may have gaps between its marks, so its centre is a mean and needn't be a level. Weight in a distant band can pull a mark far out, and the centre too.", "Densities of states are of both spins, and are converged to about 5%, except beside narrow peaks and in dips. Those at the Fermi level are averaged over about 0.1 eV, so beside a steep edge they take in its tail.", "The rest of the states lies in shells that aren't named, such as most elements' outer s, or in no orbital, as between the atoms. Most metals' empty p shells aren't projected on, so their neighbours' counts and shares take in part of that weight.", "The empty d shell of Sr is projected on for the shares, and not for the counts.", "The d shell of Sr is wide enough to take in part of the neighbours' states, so its weight at the Fermi level can be too high.", "These states are calculated without spin–orbit coupling, which would split In 5p."], "structure": {"cell": {"a": 15.56}, "sites": [["Sr", "4a", 0, 0, 0], ["Sr", "24e", 0.3335, 0, 0], ["Sr", "48h", 0, 0.165, 0.165], ["In", "32f", 0.3213, 0.3213, 0.3213], ["N", "4b", 0.5, 0.5, 0.5], ["N", "24e", 0.174, 0, 0]], "relaxed_in": "r²SCAN+rVV10", "starting_structure": "a calculated one from the Materials Project"}, "values": {"filled_shells": {"In 5s": {"electrons_per_atom": 1.4, "centre_eV": -5.34, "lower_mark_eV": -7.5, "upper_mark_eV": -3.1}, "In 5p": {"electrons_per_atom": 2.8, "centre_eV": -1.77, "lower_mark_eV": -4.9, "upper_mark_eV": -0.7}, "N 2p": {"electrons_per_atom": 4.8, "centre_eV": -1.96, "lower_mark_eV": -2.7, "upper_mark_eV": -1.2}}, "states_at_the_fermi_level_per_eV_per_atom": 0.19, "mean_states_per_eV_per_atom_in_ranges_from_the_fermi_level": {"−1.5 to 0 eV": 0.49, "−0.3 to 0 eV": 0.098, "0 to 0.3 eV": 0.26, "0 to 1.5 eV": 0.51}, "shares_at_the_fermi_level_percent": {"Sr 4d": 58, "In 5p": 29, "N 2p": 3, "the rest": 10}, "states_at_the_fermi_level_per_eV_per_atom_of_its_element": {"Sr 4d": 0.2, "In 5s": 0.001, "In 5p": 0.23, "N 2p": 0.029}}, "ground_state": {"method": "r²SCAN+rVV10", "program": "our DFT code", "energy_above_hull_meV_per_atom": 0, "magnetic_order": "none"}, "notes_on_the_results": {"notes": ["Within 1.5 eV of the Fermi level the density of states, per eV and atom and averaged over about 0.1 eV, is highest (1.47) at −1.40 eV. It stays above half of that from −1.58 to −1.18 eV, which reaches beyond those 1.5 eV. Within 1.5 eV of the Fermi level it is lowest (0.006) at −0.35 eV."]}, "run_times": {"this_property": ["Our DFT code, r²SCAN+rVV10 single point with density of states, 2 runs (34 atoms, 4×4×4 k-mesh, 8×8×8 k-mesh for the density of states): 81 to 91 s each on 16 vCPUs (AMD EPYC).", "Of these, the runs added for the analysis of the shells (methods run: r²SCAN+rVV10) used 24 vCPU-minutes.", "Of these, the runs added for the analysis of the Fermi level (methods run: r²SCAN+rVV10) used 22 vCPU-minutes.", "A calculation may also rest on runs that weren't added for it."]}}